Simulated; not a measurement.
{"formula": "Sc2O3", "space_group": "Ia-3", "property": "a dopant's or impurity's charge states, levels and formation energy", "of": {"defect": "interstitial Ru"}, "series": ["Guests between the atoms in Sc2O3 (Ia-3)", "Ru between the atoms in different crystals"], "results": {"r²SCAN": {"method": {"name": "r²SCAN supercell at one k-point, searched from several starting structures in PBEsol, corrected for its size, and set against HSE06's band edges, with the energies of the states that are stable or nearly so from a larger supercell of 160 atoms", "program": "VASP 6.6.1 for the supercells and the alignment of the band edges, and our DFT code for the host's permittivities, gap in HSE06 and competing phases, with our own scripts for the search, the relaxations and the size correction", "known_error": "As it's run here, against 10 measured levels of interstitials (all in Si or Ge), this method was 0.08 eV off on average, or 7% of the gap (18% at worst), where guessing mid-gap is 27% off. Any that it didn't find in the gap (2) count as at its edge. That passed our mark. As it's run here, against 33 measured levels of 4d and 5d metals on a site (21 in Si or Ge), this method was 0.18 eV off on average, or 14% of the gap (35% at worst), and mostly too high, where guessing mid-gap is 26% off. Any that it didn't find in the gap (5) count as at its edge. That passed our mark. The tests of the method as it's run here weren't blind: the calculation, and our rules for which values count, were refined after results on those cases had been seen, though nothing was fitted to them. Formation energies were checked only for 8 interstitial 3d metals in Si, and were 0.43 eV (16%) from measured ones on average, and mostly too low.", "formation_energies": "They are VASP's, all lowered by 0.21 eV, which is our DFT code's difference from it on single points at a charge of +2, each with its own elements. That is because VASP's PAW files here are lighter. At a charge of +5 the shifted energy still lies about 0.14 eV above our DFT code's."}, "values": {"host_band_gap_in_HSE06_eV": 5.69, "stable_charges": [3, 2, 1, 0], "further_charges_may_be_stable": true, "transition_levels": [{"charges": "+3/+2", "above_valence_band_eV": 1.46, "below_conduction_band_eV": 4.23}, {"charges": "+2/+1", "above_valence_band_eV": 3.91, "below_conduction_band_eV": 1.78}, {"charges": "+1/0", "above_valence_band_eV": 4.4, "below_conduction_band_eV": 1.3}], "formation_energy_with_fermi_level_at_valence_band_top_eV": {"+3": -3.67, "+2": -2.21, "+1": 1.7, "0": 6.09}, "formation_energy_with_fermi_level_in_mid_gap_eV": 3.48, "growth_for_these_energies": {"favours_the_defect": "most", "chemical_potentials_from_elements_at_0_K_eV": {"Ru": 0.0}, "in_equilibrium_with": ["elemental Ru"]}, "unpaired_electrons": {"+3": 1, "+2": 0, "+1": 1, "0": 0}, "capture_of_a_carrier": {"charge_before": 1, "captures": "hole", "zero_phonon_line_eV": 3.91, "relaxation_energy_eV": 1.38, "mean_phonon_energy_meV": 64, "huang_rhys_factor": 21.4, "classical_barrier_to_nonradiative_capture_eV": 1.16, "emission_peak_if_radiative_eV": 2.53, "emission_width_at_300_K_eV": 0.76}}, "bader_charges": {"method": "Bader's partition of r²SCAN's density in our DFT code, on VASP's structures and spins, in units of e. They are usually much smaller than formal charges.", "by_the_cell's_charge": {"+5": {"guest": 1.94, "nearest_neighbours": [{"element": "O", "count": 6, "mean_charge": -1.21, "in_the_perfect_crystal": -1.4}]}, "+3": {"guest": 1.33, "nearest_neighbours": [{"element": "O", "count": 6, "mean_charge": -1.29, "in_the_perfect_crystal": -1.4}]}, "+2": {"guest": 0.96, "nearest_neighbours": [{"element": "O", "count": 6, "mean_charge": -1.32, "in_the_perfect_crystal": -1.4}]}, "+1": {"guest": 0.6, "nearest_neighbours": [{"element": "O", "count": 6, "mean_charge": -1.34, "in_the_perfect_crystal": -1.4}]}, "0": {"guest": 0.23, "nearest_neighbours": [{"element": "Sc", "count": 4, "mean_charge": 2.01, "in_the_perfect_crystal": 2.09}, {"element": "O", "count": 5, "mean_charge": -1.35, "in_the_perfect_crystal": -1.4}]}}}, "second_code": {"method": "Our DFT code repeated the stable states in r²SCAN as single points on VASP's structures and spins, with its own PAW files and its own energies of the elements. It then searched each for a lower electronic state, with the spin free and the atoms held. The structures, the band edges, any change in a larger supercell and any hydrogen-like estimate are taken from the first calculation, so those aren't checked.", "levels_above_valence_band": {"(+3/+2)": {"VASP_eV": 1.46, "dft_eV": 1.52, "difference_as_percent_of_the_gap": 1.1}, "(+2/+1)": {"VASP_eV": 3.91, "dft_eV": 3.9, "difference_as_percent_of_the_gap": -0.3}, "(+1/0)": {"VASP_eV": 4.4, "dft_eV": 4.41, "difference_as_percent_of_the_gap": 0.2}}, "formation_energy_from_the_elements_in_mid_gap": {"VASP_eV": 3.69, "dft_eV": 3.48, "difference_as_percent": -5.7}, "search_by_charge": {"+5": "It found no state more than 0.05 eV lower.", "+3": "It found no state more than 0.05 eV lower.", "+2": "It found no state more than 0.05 eV lower.", "+1": "It found no state more than 0.05 eV lower.", "0": "It found no state more than 0.05 eV lower."}}, "g0w0": {"method": "Our DFT code ran G₀W₀ from r²SCAN, without spin–orbit coupling, on the host's own cell, with a k-mesh of 2×2×2, and on the defect's closed shells, with the supercell's 80 sites and one k-point. A closed shell's quasiparticle gives the level with the atoms held, and our own code corrects that for the cell's size, taking its charge as a point. VASP's energy of the relaxation that follows is added where an electron leaves, and subtracted where one arrives. A level that takes several electrons at once is the mean of its steps. These levels weren't converged in the cell's size or checked against measurements, and a d or f level can depend strongly on the functional from which G₀W₀ starts.", "host's_gap_eV": 6.34, "levels": {"(+3/+2)": {"r²SCAN's_level_as_percent_of_HSE06's_gap": 26, "G₀W₀'s_level_above_its_valence_band_eV": 1.62, "as_percent_of_its_gap": 26, "steps": [{"from_charge": 2, "to_charge": 3, "G₀W₀'s_level_with_the_atoms_held_eV": 0.9, "r²SCAN's_relaxation_energy_eV": 0.79, "change_in_a_larger_supercell_eV": -0.06}]}, "(+2/+1)": {"r²SCAN's_level_as_percent_of_HSE06's_gap": 69, "G₀W₀'s_level_above_its_valence_band_eV": 4.12, "as_percent_of_its_gap": 65, "steps": [{"from_charge": 2, "to_charge": 1, "G₀W₀'s_level_with_the_atoms_held_eV": 5.21, "r²SCAN's_relaxation_energy_eV": 1.09}]}, "(+1/0)": {"r²SCAN's_level_as_percent_of_HSE06's_gap": 77, "G₀W₀'s_level_above_its_valence_band_eV": 4.67, "as_percent_of_its_gap": 74, "steps": [{"from_charge": 0, "to_charge": 1, "G₀W₀'s_level_with_the_atoms_held_eV": 3.43, "r²SCAN's_relaxation_energy_eV": 1.26, "change_in_a_larger_supercell_eV": -0.02}]}}}}, "HSE06": {"method": {"name": "HSE06 supercell at one k-point, with the atoms relaxed from where r²SCAN left them after a search in PBEsol, and corrected for its size, with r²SCAN's changes of energy in a larger supercell of 160 atoms", "program": "Our DFT code, after the semilocal runs in VASP 6.6.1, with our own scripts for the search, the relaxations and the size correction", "known_error": "As it's run here, against 9 measured levels of interstitials (all in Si or Ge), this method was 0.13 eV off on average, or 12% of the gap (28% at worst), where guessing mid-gap is 26% off. Any that it didn't find in the gap (2) count as at its edge. That missed our pass mark, since it lacked over a fifth of the levels. It gave no value for 1 more. As it's run here, against 33 measured levels of 4d and 5d metals on a site (21 in Si or Ge), this method was 0.12 eV off on average, or 10% of the gap (32% at worst), and mostly too high, where guessing mid-gap is 26% off. Any that it didn't find in the gap (6) count as at its edge. That passed our mark. The tests of the method as it's run here weren't blind: the calculation, and our rules for which values count, were refined after results on those cases had been seen, though nothing was fitted to them."}, "values": {"host_band_gap_eV": 5.71, "stable_charges": null, "transition_levels": [{"charges": "+5/+4", "above_valence_band_eV": null, "below_conduction_band_eV": null}, {"charges": "+4/+3", "above_valence_band_eV": 0.53, "below_conduction_band_eV": 5.18}, {"charges": "+3/+2", "above_valence_band_eV": 1.51, "below_conduction_band_eV": 4.2}, {"charges": "+2/+1", "above_valence_band_eV": 4.05, "below_conduction_band_eV": 1.67}, {"charges": "+1/0", "above_valence_band_eV": 4.62, "below_conduction_band_eV": 1.09}], "capture_of_a_carrier": {"charge_before": 1, "captures": "hole", "zero_phonon_line_eV": 4.05, "relaxation_energy_eV": 1.42, "mean_phonon_energy_meV": 66, "huang_rhys_factor": 21.6, "classical_barrier_to_nonradiative_capture_eV": 1.22, "emission_peak_if_radiative_eV": 2.63, "emission_width_at_300_K_eV": 0.78}}}, "DD-RSH-CAM": {"method": {"name": "DD-RSH-CAM supercell at one k-point, with the atoms relaxed from where r²SCAN left them after a search in PBEsol, and corrected for its size, with r²SCAN's changes of energy in a larger supercell of 160 atoms", "program": "Our DFT code, after the semilocal runs in VASP 6.6.1, with our own scripts for the search, the relaxations and the size correction", "known_error": "As it's run here, against 9 measured levels of interstitials (all in Si or Ge), this method was 0.23 eV off on average, or 20% of the gap (54% at worst), and mostly too high, where guessing mid-gap is 26% off. Any that it didn't find in the gap (2) count as at its edge. That missed our pass mark, since it lacked over a fifth of the levels. It gave no value for 1 more. As it's run here, against 31 measured levels of 4d and 5d metals on a site (21 in Si or Ge), this method was 0.17 eV off on average, or 13% of the gap (32% at worst), and mostly too high, where guessing mid-gap is 25% off. Any that it didn't find in the gap (6) count as at its edge. That passed our mark. It gave no value for 2 more. The tests of the method as it's run here weren't blind: the calculation, and our rules for which values count, were refined after results on those cases had been seen, though nothing was fitted to them."}, "values": {"host_band_gap_eV": 7.28, "stable_charges": null, "transition_levels": [{"charges": "+5/+4", "above_valence_band_eV": null, "below_conduction_band_eV": null}, {"charges": "+4/+3", "above_valence_band_eV": 1.25, "below_conduction_band_eV": 6.03}, {"charges": "+3/+2", "above_valence_band_eV": 2.32, "below_conduction_band_eV": 4.95}, {"charges": "+2/+1", "above_valence_band_eV": 4.88, "below_conduction_band_eV": 2.4}, {"charges": "+1/0", "above_valence_band_eV": 5.73, "below_conduction_band_eV": 1.55}], "capture_of_a_carrier": {"charge_before": 1, "captures": "hole", "zero_phonon_line_eV": 4.88, "relaxation_energy_eV": 1.52, "mean_phonon_energy_meV": 68, "huang_rhys_factor": 22.4, "classical_barrier_to_nonradiative_capture_eV": 1.86, "emission_peak_if_radiative_eV": 3.36, "emission_width_at_300_K_eV": 0.81}}}}, "agreement": "This defect has no settled list of stable charges in HSE06 or DD-RSH-CAM, so the functionals aren't compared on those, or on whether it has donor or acceptor levels. Of the levels that can be compared, (+4/+3) differs most: HSE06 and DD-RSH-CAM put it 9% and 17% of the way up their gaps, and differ by 8% of the gap. Levels that aren't settled in HSE06 and DD-RSH-CAM are left out of this comparison, and may differ more. These results aren't independent: the hybrids start from r²SCAN's structures and spins, or from each other's, and try no other charge, and r²SCAN takes HSE06's band edges.", "formation_energy_from_the_elements_in_mid_gap": {"about": "The guest comes from its element at 0 K, and any atom that it replaces returns to its own, so no compound limits their chemical potentials. The Fermi level is in the middle of HSE06's gap, and each method has its own lowest charge there. The elements have r²SCAN's structures and magnetic orders in each method, but for weak moments and moves worth under 0.05 eV, and any change that r²SCAN found in a larger supercell is added in each. Unless it's noted otherwise, the r²SCAN and rev-vdW-DF2 values are VASP's, shifted by our DFT code's difference from it on single points in r²SCAN. The HSE06 value comes from the same code and supercells as its levels, with no dispersion forces. The rev-vdW-DF2 value comes from single points in VASP on r²SCAN's structures and spins, at each charge within 0.5 eV of the lowest in r²SCAN. HSE06's and rev-vdW-DF2's formation energies haven't been checked against measurements. HSE06's value rests on elemental Ru, and a hybrid is poorly suited to a metal with partly filled d bands. The shift of VASP's values is 0.21 eV downwards.", "r²SCAN": {"program": "VASP, shifted towards our DFT code", "charge": 2, "energy_eV": 3.48}, "HSE06": {"program": "our DFT code", "charge": 2, "energy_eV": 2.92, "by_charge_with_fermi_level_at_valence_band_top_eV": {"+4": -4.83, "+3": -4.3, "+2": -2.79, "+1": 1.25, "0": 5.87}}, "rev-vdW-DF2": {"program": "VASP, shifted towards our DFT code", "charge": 2, "energy_eV": 3.7}, "agreement": {"on_the_sign": "they agree", "spread_eV": 0.78, "spread_as_percent_of_the_mean_size": 23}}, "explaining_quantities": {"about": "These are for the first supercell, and the charges that came out stable, except those whose energy is only an estimate. Each functional relaxes from the last one's structure, and stops once it's predicted to gain under 8 meV more (16 in r²SCAN, after its first step), so distances may be a few hundredths of an Å off its own minimum, or still the last one's. One k-point can split bonds that should be equal, by as much as 6% for a soft centre in a narrow gap, and so a splitting of that size doesn't show a real distortion. A guest's move off its site may be false too. Orbitals are Kohn–Sham ones at the supercell's one k-point, which misses the band edges, and count from that functional's own valence-band top with no correction for the cell's charge, so they aren't transition levels. The nearest atoms needn't all be bonded.", "host_band_edges_on_r²SCAN's_structure_with_the_mean_potentials_aligned": {"r²SCAN": {"valence_band_top_eV": 0.0, "conduction_band_bottom_eV": 4.45}, "HSE06": {"valence_band_top_eV": -0.68, "conduction_band_bottom_eV": 5.02}}, "host_static_permittivity_in_r²SCAN_principal_values": [15.6, 15.6, 15.6], "r²SCAN": {"moments_and_shares": "within VASP's atomic spheres", "by_charge": {"+5": {"is_settled": false, "nearest_atoms_Å": {"O": [1.96, 1.96, 1.96, 2.0, 2.0, 2.0]}, "largest_move_of_a_host_atom_Å": 0.6, "the_cell's_moment_μB": 3, "moment_on_the_guest_μB": 1.83, "highest_filled_orbital": {"eV": -0.18, "percent_on_the_guest": 4}, "lowest_empty_orbital": {"eV": 0.96, "percent_on_the_guest": 62}}, "+3": {"nearest_atoms_Å": {"O": [2.06, 2.06, 2.06, 2.06, 2.06, 2.06]}, "largest_move_of_a_host_atom_Å": 0.21, "the_cell's_moment_μB": 1, "moment_on_the_guest_μB": 0.81, "highest_filled_orbital": {"eV": 0.48, "percent_on_the_guest": 54}, "lowest_empty_orbital": {"eV": 1.48, "percent_on_the_guest": 78}}, "+2": {"nearest_atoms_Å": {"O": [2.11, 2.11, 2.11, 2.11, 2.11, 2.11]}, "largest_move_of_a_host_atom_Å": 0.17, "the_cell's_moment_μB": 0, "highest_filled_orbital": {"eV": 1.25, "percent_on_the_guest": 78}, "lowest_empty_orbital": {"eV": 4.07, "percent_on_the_guest": 64}}, "+1": {"nearest_atoms_Å": {"O": [2.13, 2.13, 2.13, 2.13, 2.33, 2.33], "Sc": [2.61, 2.61, 2.61, 2.61, 2.63, 2.63]}, "largest_move_of_a_host_atom_Å": 0.15, "the_cell's_moment_μB": 1, "moment_on_the_guest_μB": 0.8, "highest_filled_orbital": {"eV": 2.83, "percent_on_the_guest": 68}, "lowest_empty_orbital": {"eV": 4.23, "percent_on_the_guest": 66}}, "0": {"nearest_atoms_Å": {"O": [2.12, 2.12, 2.12, 2.12, 2.54, 2.6], "Sc": [2.56, 2.56, 2.57, 2.57, 2.6, 2.61]}, "largest_move_of_a_host_atom_Å": 0.4, "the_cell's_moment_μB": 0, "highest_filled_orbital": {"eV": 3.08, "percent_on_the_guest": 67}, "lowest_empty_orbital": {"eV": 4.66, "percent_on_the_guest": 2}}}}, "HSE06": {"moments_and_shares": "Hirshfeld's and Voronoi's, in our DFT code", "by_charge": {"+5": {"is_settled": false, "nearest_atoms_Å": {"O": [1.93, 1.93, 1.93, 1.98, 1.98, 1.98]}, "largest_move_of_a_host_atom_Å": 0.6, "the_cell's_moment_μB": 3, "moment_on_the_guest_μB": 1.85, "highest_filled_orbital": {"eV": -0.2, "percent_on_the_guest": 1}, "lowest_empty_orbital": {"eV": 2.12, "percent_on_the_guest": 54}}, "+4": {"is_settled": false, "nearest_atoms_Å": {"O": [1.94, 1.94, 2.01, 2.01, 2.01, 2.01]}, "largest_move_of_a_host_atom_Å": 0.31, "the_cell's_moment_μB": 2, "moment_on_the_guest_μB": 1.35, "highest_filled_orbital": {"eV": 0.4, "percent_on_the_guest": 44}, "lowest_empty_orbital": {"eV": 2.29, "percent_on_the_guest": 53}}, "+3": {"is_settled": false, "nearest_atoms_Å": {"O": [2.04, 2.04, 2.04, 2.04, 2.04, 2.04]}, "largest_move_of_a_host_atom_Å": 0.21, "the_cell's_moment_μB": 1, "moment_on_the_guest_μB": 0.79, "highest_filled_orbital": {"eV": 0.54, "percent_on_the_guest": 44}, "lowest_empty_orbital": {"eV": 2.99, "percent_on_the_guest": 69}}, "+2": {"is_settled": false, "nearest_atoms_Å": {"O": [2.09, 2.09, 2.09, 2.09, 2.09, 2.09]}, "largest_move_of_a_host_atom_Å": 0.16, "the_cell's_moment_μB": 0, "highest_filled_orbital": {"eV": 1.27, "percent_on_the_guest": 67}, "lowest_empty_orbital": {"eV": 5.69, "percent_on_the_guest": 48}}, "+1": {"is_settled": false, "nearest_atoms_Å": {"O": [2.12, 2.12, 2.12, 2.12, 2.32, 2.32], "Sc": [2.61, 2.61, 2.61, 2.61, 2.63, 2.63]}, "largest_move_of_a_host_atom_Å": 0.15, "the_cell's_moment_μB": 1, "moment_on_the_guest_μB": 0.76, "highest_filled_orbital": {"eV": 2.94, "percent_on_the_guest": 60}, "lowest_empty_orbital": {"eV": 5.88, "percent_on_the_guest": 31}}, "0": {"is_settled": false, "nearest_atoms_Å": {"O": [2.11, 2.11, 2.11, 2.12, 2.54, 2.59], "Sc": [2.56, 2.56, 2.57, 2.57, 2.6, 2.61]}, "largest_move_of_a_host_atom_Å": 0.4, "the_cell's_moment_μB": 0, "highest_filled_orbital": {"eV": 3.4, "percent_on_the_guest": 61}, "lowest_empty_orbital": {"eV": 5.94, "percent_on_the_guest": 0}}}}, "DD-RSH-CAM": {"moments_and_shares": "Hirshfeld's and Voronoi's, in our DFT code", "by_charge": {"+5": {"is_settled": false, "nearest_atoms_Å": {"O": [1.91, 1.91, 1.91, 1.97, 1.97, 1.97]}, "largest_move_of_a_host_atom_Å": 0.6, "the_cell's_moment_μB": 3, "moment_on_the_guest_μB": 2.02, "highest_filled_orbital": {"eV": -0.22, "percent_on_the_guest": 0}, "lowest_empty_orbital": {"eV": 3.6, "percent_on_the_guest": 56}}, "+4": {"is_settled": false, "nearest_atoms_Å": {"O": [1.93, 1.93, 2.0, 2.0, 2.0, 2.0]}, "largest_move_of_a_host_atom_Å": 0.33, "the_cell's_moment_μB": 2, "moment_on_the_guest_μB": 1.45, "highest_filled_orbital": {"eV": 0.38, "percent_on_the_guest": 42}, "lowest_empty_orbital": {"eV": 3.82, "percent_on_the_guest": 55}}, "+3": {"is_settled": false, "nearest_atoms_Å": {"O": [2.03, 2.03, 2.03, 2.03, 2.03, 2.03]}, "largest_move_of_a_host_atom_Å": 0.2, "the_cell's_moment_μB": 1, "moment_on_the_guest_μB": 0.84, "highest_filled_orbital": {"eV": 0.49, "percent_on_the_guest": 43}, "lowest_empty_orbital": {"eV": 4.63, "percent_on_the_guest": 69}}, "+2": {"is_settled": false, "nearest_atoms_Å": {"O": [2.09, 2.09, 2.09, 2.09, 2.09, 2.09]}, "largest_move_of_a_host_atom_Å": 0.16, "the_cell's_moment_μB": 0, "highest_filled_orbital": {"eV": 1.24, "percent_on_the_guest": 67}, "lowest_empty_orbital": {"eV": 7.34, "percent_on_the_guest": 38}}, "+1": {"is_settled": false, "nearest_atoms_Å": {"O": [2.12, 2.12, 2.12, 2.12, 2.32, 2.32], "Sc": [2.61, 2.61, 2.61, 2.61, 2.63, 2.63]}, "largest_move_of_a_host_atom_Å": 0.15, "the_cell's_moment_μB": 1, "moment_on_the_guest_μB": 0.79, "highest_filled_orbital": {"eV": 2.91, "percent_on_the_guest": 59}, "lowest_empty_orbital": {"eV": 7.46, "percent_on_the_guest": 12}}, "0": {"is_settled": false, "nearest_atoms_Å": {"O": [2.12, 2.12, 2.12, 2.12, 2.54, 2.57], "Sc": [2.56, 2.56, 2.56, 2.56, 2.6, 2.61]}, "largest_move_of_a_host_atom_Å": 0.39, "the_cell's_moment_μB": 0, "highest_filled_orbital": {"eV": 3.75, "percent_on_the_guest": 63}, "lowest_empty_orbital": {"eV": 7.48, "percent_on_the_guest": 6}}}}}, "structure": {"host": {"relaxed_in": "r²SCAN", "relaxed_by": "our DFT code", "cell": {"a": 9.834}, "sites": [["Sc", "8a", 0, 0, 0], ["Sc", "24d", 0.2859, 0, 0.25], ["O", "48e", 0.0955, 0.1415, 0.6312]], "starting_structure": "a measured one from the Crystallography Open Database"}, "defect_in_r²SCAN": {"supercell_vectors_Å": [[0.0, 0.0, -9.834], [0.0, 9.834, 0.0], [9.834, 0.0, 0.0]], "the_16_nearest_atoms_from_the_guest_by_charge_Å": {"+5, not settled": [["O", -1.95, 0.06, -0.04], ["O", 0.04, -1.95, -0.06], ["O", 0.06, 0.05, 1.96], ["O", -0.19, 1.99, -0.07], ["O", 0.07, -0.19, -1.99], ["O", 1.99, 0.07, 0.19], ["Sc", 1.78, -1.39, -1.44], ["Sc", 1.43, 1.79, 1.39], ["Sc", -1.39, 1.44, -1.79], ["Sc", -1.56, -1.55, 1.55], ["O", 2.41, 2.77, -0.13], ["O", 2.76, 0.13, -2.42], ["O", 0.12, 2.42, -2.77], ["O", -0.24, -2.65, 2.56], ["O", -2.57, -0.23, 2.65], ["O", -2.65, -2.57, 0.23]], "+3": [["O", 1.16, -1.41, -0.96], ["O", 0.97, 1.16, -1.4], ["O", -1.41, -0.97, -1.16], ["O", 1.41, 0.97, 1.16], ["O", -1.16, 1.41, 0.96], ["O", -0.97, -1.16, 1.4], ["Sc", -0.01, 0.34, 2.66], ["Sc", 0.01, -0.34, -2.66], ["Sc", 2.66, 0.01, -0.34], ["Sc", -0.34, -2.66, -0.01], ["Sc", 0.34, 2.66, 0.01], ["Sc", -2.67, -0.01, 0.34], ["O", 3.42, -1.06, 1.18], ["O", 1.06, -1.18, 3.43], ["O", -3.43, 1.06, -1.18], ["O", 1.18, -3.43, 1.06]], "+2": [["O", 1.02, 1.16, -1.43], ["O", -1.43, -1.02, -1.16], ["O", 1.43, 1.03, 1.16], ["O", 1.16, -1.43, -1.02], ["O", -1.02, -1.16, 1.43], ["O", -1.16, 1.44, 1.02], ["Sc", 0.01, -0.34, -2.62], ["Sc", -0.01, 0.34, 2.62], ["Sc", 2.62, 0.01, -0.34], ["Sc", -0.34, -2.62, -0.01], ["Sc", 0.34, 2.62, 0.01], ["Sc", -2.62, -0.01, 0.34], ["O", 3.42, -1.06, 1.18], ["O", 1.06, -1.18, 3.42], ["O", -3.42, 1.06, -1.18], ["O", 1.18, -3.42, 1.06]], "+1": [["O", 1.13, -1.47, -1.06], ["O", -1.13, 1.46, 1.06], ["O", 1.05, 1.16, -1.45], ["O", -1.05, -1.16, 1.44], ["O", 1.61, 1.16, 1.22], ["O", -1.61, -1.16, -1.22], ["Sc", 0.05, 0.37, 2.58], ["Sc", -0.05, -0.37, -2.58], ["Sc", 2.59, 0.03, -0.32], ["Sc", -2.59, -0.03, 0.32], ["Sc", 0.38, 2.6, 0.03], ["Sc", -0.38, -2.6, -0.03], ["O", -1.17, 3.4, -1.06], ["O", 1.17, -3.4, 1.06], ["O", -1.07, 1.17, -3.42], ["O", 1.07, -1.17, 3.41]], "0": [["O", -1.48, -1.07, -1.08], ["O", 1.48, 1.06, 1.09], ["O", 1.15, -1.44, -1.05], ["O", -1.15, 1.43, 1.07], ["O", 1.25, 1.26, -1.81], ["Sc", 0.39, 2.52, -0.11], ["Sc", -0.4, -2.52, 0.14], ["Sc", -0.07, 0.25, 2.56], ["Sc", 0.05, -0.28, -2.56], ["O", -1.28, -1.28, 1.86], ["Sc", 2.57, 0.04, -0.42], ["Sc", -2.57, -0.06, 0.44], ["O", -3.38, 1.05, -1.14], ["O", 3.37, -1.07, 1.16], ["O", -1.17, 3.41, -1.07], ["O", 1.16, -3.42, 1.09]]}}}, "notes": {"on all the methods": ["Charges from +6 to 0 were calculated, in a supercell of 80 atoms whose images lie 9.8 Å apart. There, at one mean-value k-point, away from Γ, VASP relaxed 106 defect structures with PBEsol, and then, with r²SCAN, the best at each charge that the defect held. A relaxation stops, often at its first step in the second functional, once it is predicted to gain under 4 meV more in the first or 8 meV in the second (16 after its first step), and that gain is counted. One that runs out of steps may have up to 50 meV left. The size correction (after Kumagai and Oba) uses a static permittivity of 15.6. Of the structures in PBEsol, 72 began from random places, at charges of +5, +4, +3, +2, +1 and 0. Where PBEsol left other forms near the best there, the lowest few were relaxed in r²SCAN too. Last, four in PBEsol began from the best structure of a nearby charge. That stage, with its finds carried to nearby charges, lowered the first supercell's own state by 0.17 eV at +5.", "Only its likeliest places and some random ones were calculated, so a lower one may have been missed.", "A guest that takes a host atom's site, and leaves that atom between the others, can count as this defect too, but the search often misses such forms. The values aren't compared with those of the two as separate defects, which may cost less.", "Only the nearest neighbours are listed, so longer bonds may be left out.", "Every value leaves out spin–orbit coupling, which in r²SCAN hardly changes the host's gap.", "The host was relaxed with its symmetry kept. On a coarser k-mesh that both codes took, VASP's gap with the supercell's PAW files differs from our DFT code's in HSE06 by −0.010 eV (−0.2%), and in DD-RSH-CAM by +0.015 eV (+0.2%).", "DD-RSH-CAM's share of exact exchange comes from the electronic permittivity in r²SCAN, and wasn't made self-consistent. Fitted to the screening in the random-phase approximation on r²SCAN's bands, its inverse range is 1.45 Å⁻¹.", "The search can still miss a lower structure. In 91 settled defects of a random sample, twelve further random starting structures at each charge that they held lowered the least energy at some Fermi level by over 0.1 eV in 11, in r²SCAN's first supercell. The median of those falls was 0.4 eV (17% of the gap), and the largest 1.9 eV. Counting unstable charges too, 27 of 424 states fell by over 0.1 eV. This record's values include no such further random structures.", "At a charge of +5, the stage with random starts replaced the search's earlier state, for a gain of under 0.5 eV. That earlier state didn't go on to any larger supercell or hybrid, where it could be the lower. ", "To scale any error here, 0.1 eV is 1.8% of this crystal's gap in HSE06. The tests and other runs of ours that the methods' notes cite mostly used earlier builds of the programs."], "on r²SCAN": ["Aligned by the mean electrostatic potential, HSE06's valence-band top lies 0.68 eV below r²SCAN's, and its conduction-band bottom 0.57 eV above r²SCAN's, whose gap is 4.45 eV with the supercell's settings. Unless it is said below, a deep level stays put while those edges move, so its depth changes by that edge's shift.", "With r²SCAN, VASP also relaxed the states that are stable or nearly so in a larger supercell, of 160 atoms whose images lie 13.9 Å apart, and corrected them likewise. That changed their energies by −0.07 eV at +5, +0.14 eV at +4, +0.05 eV at +3, −0.01 eV at +2, −0.01 eV at +1 and −0.03 eV at 0. The results include those changes, while the structures and the relaxation that follows a capture are the first cell's. Any other charge takes the change of the nearest one that was repeated. Counting from the valence-band top, the first cell alone gave (+5/+4) at 0.50 eV; (+4/+3) at 0.66 eV; (+3/+2) at 1.52 eV; (+2/+1) at 3.91 eV; (+1/0) at 4.42 eV. Not all of that is settled.", "At a charge of +2, it has 6 O at 2.11 Å. At a charge of +1, with one unpaired electron and 75% of the atoms' spin on one Ru, it has 6 O at 2.13 to 2.33 Å. At a charge of +3, with one unpaired electron and 81% of the atoms' spin on one Ru, it has 6 O at 2.06 Å. At a charge of 0, it has 5 O at 2.12 to 2.54 Å and 4 Sc at 2.56 Å. At a charge of +5, with three unpaired electrons and 64% of the atoms' spin on one Ru, it has 6 O at 1.96 to 2.00 Å.", "At a charge of +1 the defect can capture a hole from the valence-band top, which frees 3.91 eV. The atoms then move, by 1.9 amu^½ Å in mass-weighted distance, and give 1.38 eV to phonons, so the emission peaks at 2.53 eV. Of that relaxation, 0.32 eV is the correction for the cell's size, mostly for the ions' polarisation beyond it. The motion and its forces are only those within the cell. By the forces that set off that motion, the phonons' mean energy is 64 meV, and so the Huang–Rhys factor is 21. That makes the band 0.70 eV wide at half its height in the cold, and 0.76 eV at 300 K. The two states' parabolas cross 1.2 eV up, which is the classical barrier to capture without light. Any error in HSE06's gap passes into these energies. Stiff modes rule the phonons' mean energy, so the Huang–Rhys factor is a lower bound. This isn't the light of a transition within Ru's own d or f shells, which wasn't calculated. The hole is taken from its band's edge, though by this method it first traps itself in this crystal, by 0.43 eV, which would lower the zero-phonon line by as much. In our tests of an earlier version of this method in GaN, emission peaks were 0.15 to 0.9 eV too low, or 4 to 26% of its gap.", "Where Ru has a partly filled d or f shell, its levels are less sure, since r²SCAN misplaces such a shell. No run was made at a negative charge, since the search stops where PBEsol shows no level of the defect's own for more electrons, so such a state isn't ruled out. At a charge of +5 the correction for the cell's size is 4.0 eV. It takes the charge as a point, and hasn't been tested here at so high a charge, so what rests on that state is less sure than usual.", "At a charge of +5, but for the move of the valence-band top to HSE06's, holes are bound hardly more deeply than in the perfect crystal, if at all, and may lie on the host. So that charge isn't counted. Whether a charge more positive than +3 is stable isn't known, since that turns on an energy that this method can't give.", "These numbers aren't settled, and are only for information. With the Fermi level at the valence-band top, the formation energy came out at −4.95 eV at a charge of +5 and −4.24 eV at +4. Counted from the valence-band top, the runs put the level (+5/+3) at 0.64 eV.", "With the Fermi level less than 1.22 eV above the valence-band top its energy is below zero, so it would form until it had pushed the Fermi level back.", "The size correction reaches 1.7 eV in the first supercell, so the energy at a charge of +3 is less sure. HSE06 often makes so wide a gap too narrow, by a few tenths of an eV or, in the widest, by over 2 eV, so levels may lie further from one edge or both than is given, and one just inside the true gap may be missed. The edges' error also passes into the formation energies of charged states, and of those with a shallow or localised carrier.", "The chemical potentials rest on energies at 0 K in r²SCAN, by our DFT code, of the elements, the host and any competing phases, each relaxed within its symmetry and searched for lower magnetic states in small cells. Those phases were picked from lists of known and predicted crystals by earlier calculations and learned potentials' estimates, so one may have been missed. Unmeasured cells that seem to be only the host with a little of the guest weren't counted."], "on HSE06": ["Our DFT code then relaxed the perfect cell and six of the defect's structures in HSE06, on the same lattice. The perfect cell's atoms moved by up to 0.01 Å, which gained 0.01 eV, and the defect's structures were given the same moves beforehand. The valence-band top and the gap of 5.71 eV are HSE06's by our DFT code for the crystal's own cell, whose atoms were relaxed likewise, but on a k-mesh and with its symmetry kept. That widened the gap by 0.02 eV.", "The study in r²SCAN has these doubts. At a charge of +5, but for the move of the valence-band top to HSE06's, holes are bound hardly more deeply than in the perfect crystal, if at all, and may lie on the host. So that charge isn't counted. Whether a charge more positive than +3 is stable isn't known, since that turns on an energy that this method can't give. The hybrid started only from its structures, so a level beside a charge of +5 isn't settled here either.", "At each structure's end our DFT code searched for a lower electronic state, with the net spin free. The atoms were held in that search, so it can miss a state that is lower only once they have moved. For the states that count it found none more than 0.03 eV lower.", "With r²SCAN, VASP also relaxed the states that are stable or nearly so in a larger supercell, of 160 atoms whose images lie 13.9 Å apart, and corrected them likewise. That changed their energies by −0.07 eV at +5, +0.14 eV at +4, +0.05 eV at +3, −0.01 eV at +2, −0.01 eV at +1 and −0.03 eV at 0. HSE06 wasn't run in that cell, and its energies at those charges are given the same changes. Any other charge takes the change of the nearest one that was repeated.", "As the Fermi level rises through the gap, the defect's charge seems to go from +5 to +4, then +3, then +2, then +1, then 0. (+5/+4) isn't settled, and came out 0.36 eV above the valence-band top and 5.35 eV below the conduction-band bottom. (+4/+3) lies 0.53 eV above the valence-band top and 5.18 eV below the conduction-band bottom. (+3/+2) lies 1.51 eV above the valence-band top and 4.20 eV below the conduction-band bottom. (+2/+1) lies 4.05 eV above the valence-band top and 1.67 eV below the conduction-band bottom. (+1/0) lies 4.62 eV above the valence-band top and 1.09 eV below the conduction-band bottom. No negative state was found to be stable in the gap.", "Counting from the valence-band top, the study from r²SCAN's energies, in HSE06's gap of 5.69 eV on r²SCAN's structure, has (+5/+3) at 0.63 eV; (+3/+2) at 1.46 eV; (+2/+1) at 3.91 eV; (+1/0) at 4.40 eV. Not all of that study's levels are settled.", "At a charge of +2, it has 6 O at 2.09 Å. At a charge of +3, with one unpaired electron and 79% of the atoms' spin on one Ru, it has 6 O at 2.04 Å. At a charge of +1, with one unpaired electron and 76% of the atoms' spin on one Ru, it has 6 O at 2.12 to 2.32 Å. At a charge of +4, with two unpaired electrons and 67% of the atoms' spin on one Ru, it has 6 O at 1.94 to 2.01 Å. At a charge of 0, it has 5 O at 2.11 to 2.54 Å and 4 Sc at 2.56 Å.", "The defect's own relaxation in HSE06 gained 0.08 eV at +5, 0.06 eV at +4, 0.03 eV at +3, 0.02 eV at +2, 0.01 eV at +1 and 0.01 eV at 0.", "At a charge of +1 the defect can capture a hole from the valence-band top, which frees 4.05 eV. The atoms then move, by 1.9 amu^½ Å in mass-weighted distance, and give 1.42 eV to phonons, so the emission peaks at 2.63 eV. Of that relaxation, 0.35 eV is the correction for the cell's size, mostly for the ions' polarisation beyond it. The motion and its forces are only those within the cell. By the forces that set off that motion, the phonons' mean energy is 66 meV, and so the Huang–Rhys factor is 22. That makes the band 0.72 eV wide at half its height in the cold, and 0.78 eV at 300 K. The two states' parabolas cross 1.2 eV up, which is the classical barrier to capture without light. Any error in HSE06's gap passes into these energies. Stiff modes rule the phonons' mean energy, so the Huang–Rhys factor is a lower bound. This isn't the light of a transition within Ru's own d or f shells, which wasn't calculated. This hybrid's light, as it's calculated here, wasn't checked against measurement.", "Where Ru has a partly filled d or f shell, its levels are less sure, since its starting structures and spins come from semilocal functionals, and a hybrid too can misplace such a shell. No run was made at a negative charge, since the search stops where PBEsol shows no level of the defect's own for more electrons, so such a state isn't ruled out. At a charge of +5 the correction for the cell's size is 2.8 eV. It takes the charge as a point, and hasn't been tested here at so high a charge, so what rests on that state is less sure than usual.", "In the study in r²SCAN, the last hole at a charge of +4 is bound hardly more deeply, if at all, than one that traps itself in the perfect crystal, which gains 0.43 eV with its self-interaction avoided. So it may belong or pass to the host, and that charge may not be stable. HSE06 often makes so wide a gap too narrow, by a few tenths of an eV or, in the widest, by over 2 eV, so levels may lie further from one edge or both than is given, and one just inside the true gap may be missed."], "on DD-RSH-CAM": ["Our DFT code then relaxed the perfect cell and six of the defect's structures in DD-RSH-CAM, on the same lattice. The perfect cell's atoms moved by up to 0.01 Å, which gained 0.05 eV, and the defect's structures were given the same moves beforehand. The valence-band top and the gap of 7.28 eV are DD-RSH-CAM's by our DFT code for the crystal's own cell, whose atoms were relaxed likewise, but on a k-mesh and with its symmetry kept. That widened the gap by 0.05 eV. DD-RSH-CAM's share of exact exchange falls from 100% at short range to 24% at long range, which is the inverse of the crystal's electronic permittivity, and is half way between at 0.3 Å.", "The study in r²SCAN has these doubts. At a charge of +5, but for the move of the valence-band top to HSE06's, holes are bound hardly more deeply than in the perfect crystal, if at all, and may lie on the host. So that charge isn't counted. Whether a charge more positive than +3 is stable isn't known, since that turns on an energy that this method can't give. The hybrid started only from its structures, so a level beside a charge of +5 isn't settled here either.", "At each structure's end our DFT code searched for a lower electronic state, with the net spin free. The atoms were held in that search, so it can miss a state that is lower only once they have moved. For the states that count it found none more than 0.03 eV lower.", "With r²SCAN, VASP also relaxed the states that are stable or nearly so in a larger supercell, of 160 atoms whose images lie 13.9 Å apart, and corrected them likewise. That changed their energies by −0.07 eV at +5, +0.14 eV at +4, +0.05 eV at +3, −0.01 eV at +2, −0.01 eV at +1 and −0.03 eV at 0. DD-RSH-CAM wasn't run in that cell, and its energies at those charges are given the same changes. Any other charge takes the change of the nearest one that was repeated.", "As the Fermi level rises through the gap, the defect's charge seems to go from +5 to +4, then +3, then +2, then +1, then 0. (+5/+4) isn't settled, and came out 0.97 eV above the valence-band top and 6.31 eV below the conduction-band bottom. (+4/+3) lies 1.25 eV above the valence-band top and 6.03 eV below the conduction-band bottom. (+3/+2) lies 2.32 eV above the valence-band top and 4.95 eV below the conduction-band bottom. (+2/+1) lies 4.88 eV above the valence-band top and 2.40 eV below the conduction-band bottom. (+1/0) lies 5.73 eV above the valence-band top and 1.55 eV below the conduction-band bottom. No negative state was found to be stable in the gap.", "Counting from the valence-band top, the study from r²SCAN's energies, in HSE06's gap of 5.7 eV, has (+5/+3) at 0.63 eV; (+3/+2) at 1.46 eV; (+2/+1) at 3.91 eV; (+1/0) at 4.40 eV. That puts (+5/+3) 5.06 eV, (+3/+2) 4.23 eV, (+2/+1) 1.78 eV and (+1/0) 1.30 eV below HSE06's conduction-band bottom. Not all of that study's levels are settled.", "At a charge of +2, it has 6 O at 2.09 Å. At a charge of +3, with one unpaired electron and 83% of the atoms' spin on one Ru, it has 6 O at 2.03 Å. At a charge of +1, with one unpaired electron and 78% of the atoms' spin on one Ru, it has 6 O at 2.12 to 2.32 Å. At a charge of +4, with two unpaired electrons and 73% of the atoms' spin on one Ru, it has 6 O at 1.93 to 2.00 Å. At a charge of 0, it has 6 O at 2.12 to 2.57 Å and 4 Sc at 2.56 Å.", "The defect's own relaxation in DD-RSH-CAM gained 0.25 eV at +5, 0.14 eV at +4, 0.07 eV at +3, 0.04 eV at +2, 0.02 eV at +1 and 0.03 eV at 0.", "At a charge of +1 the defect can capture a hole from the valence-band top, which frees 4.88 eV. The atoms then move, by 1.9 amu^½ Å in mass-weighted distance, and give 1.52 eV to phonons, so the emission peaks at 3.36 eV. Of that relaxation, 0.36 eV is the correction for the cell's size, mostly for the ions' polarisation beyond it. The motion and its forces are only those within the cell. By the forces that set off that motion, the phonons' mean energy is 68 meV, and so the Huang–Rhys factor is 22. That makes the band 0.75 eV wide at half its height in the cold, and 0.81 eV at 300 K. The two states' parabolas cross 1.9 eV up, which is the classical barrier to capture without light. Any error in DD-RSH-CAM's gap passes into these energies. Stiff modes rule the phonons' mean energy, so the Huang–Rhys factor is a lower bound. This isn't the light of a transition within Ru's own d or f shells, which wasn't calculated. This hybrid's light, as it's calculated here, wasn't checked against measurement.", "Where Ru has a partly filled d or f shell, its levels are less sure, since its starting structures and spins come from semilocal functionals, and a hybrid too can misplace such a shell. No run was made at a negative charge, since the search stops where PBEsol shows no level of the defect's own for more electrons, so such a state isn't ruled out. At a charge of +5 the correction for the cell's size is 2.9 eV. It takes the charge as a point, and hasn't been tested here at so high a charge, so what rests on that state is less sure than usual.", "In the study in r²SCAN, the last hole at a charge of +4 is bound hardly more deeply, if at all, than one that traps itself in the perfect crystal, which gains 0.43 eV with its self-interaction avoided. So it may belong or pass to the host, and that charge may not be stable. In our tests on oxides of Zn, Cd or main-group metals, DD-RSH-CAM's gap was usually wider than the measured one, in nine of them by 0.7 eV on average. So this gap may be too wide, and levels may lie nearer one edge or both than is given."]}, "run_times": ["HSE06 single point, with a search for lower states, in our DFT code (80 atoms): 18 s on one H200.", "HSE06 relaxation, with a search for lower states, in our DFT code (80 atoms): 15 s on one H200.", "HSE06 band edges of the host in our DFT code (40 atoms): 44 s on 16 vCPUs (AMD EPYC).", "HSE06 relaxation of the host's own cell in our DFT code (40 atoms): 368 s on 8 vCPUs (Intel Xeon).", "HSE06 band edges of the host in our DFT code (40 atoms): 79 s on 8 vCPUs (AMD EPYC).", "HSE06 relaxation, with a search for lower states, in our DFT code, 6 runs (81 atoms): 708 to 3,274 s each on 8 vCPUs (AMD EPYC, Intel Xeon).", "DD-RSH-CAM single point, with a search for lower states, in our DFT code, 2 runs (80 to 81 atoms): 509 to 865 s each on 8 vCPUs (AMD EPYC, Intel Xeon).", "DD-RSH-CAM relaxation, with a search for lower states, in our DFT code, 7 runs (80 to 81 atoms): 453 to 10,228 s each on 8 vCPUs (AMD EPYC, Intel Xeon).", "DD-RSH-CAM band edges of the host in our DFT code, 2 runs (40 atoms): 67 to 193 s each on 16 vCPUs (AMD EPYC, Intel Xeon).", "DD-RSH-CAM relaxation of the host's own cell in our DFT code (40 atoms): 847 s on 8 vCPUs (Intel Xeon).", "HSE06 single point, with a search for lower states, in our DFT code (81 atoms): 201 s on 8 vCPUs (AMD EPYC).", "HSE06 single point of a reference in our DFT code (2 atoms): 45 s on 8 vCPUs (AMD EPYC).", "r²SCAN single point, with a search for lower states, in our DFT code, 6 runs (80 to 81 atoms): 55 to 335 s each on 8 vCPUs (AMD EPYC, Intel Xeon).", "r²SCAN single point of a reference in our DFT code (2 atoms): 10 s on 8 vCPUs (AMD EPYC).", "G₀W₀ of the host in our DFT code (40 atoms): 17 s on 16 vCPUs (AMD EPYC).", "G₀W₀ of a doped supercell in our DFT code, 2 runs (81 atoms): 85 to 123 s each on 16 vCPUs (AMD EPYC, Intel Xeon)."]}